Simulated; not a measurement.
{"formula": "Sm9Sb5O5", "space_group": "P4/n", "property": "Bader charges", "method": {"name": "r²SCAN, with Bader's analysis of the density", "program": "our DFT code", "known_error": "In our tests on ten compounds of lanthanides with 4f in the core, our DFT code's charge on the lanthanide was 0.03 to 0.08 e higher than VASP's, and no other element's differed by more."}, "notes": ["Sites are numbered by element in the order of the structure's list, and are given only where an element's atoms differ by 0.05 e or more.", "A Bader charge is not an oxidation state: in a salt it's usually smaller, and in an alloy it also counts how the atoms share the space.", "Our own script averages the atoms' charges, and gives any maximum of the density on a bond between two like atoms of a non-metal or metalloid to those atoms.", "Electrons between the atoms, as in an electride, count as an atom's unless the density has a maximum there.", "The values leave out spin–orbit coupling.", "The remaining notes are on the crystal's structure and ground state.", "Sm is calculated as trivalent, with its 4f electrons held in the core, so their moment and levels are left out. Its PAW file is pslibrary's, regenerated with an added f projector that was set by agreement with VASP.", "The ground state's values with spin–orbit coupling are our DFT code's without it, plus the changes that VASP finds in r²SCAN, since our DFT code can't add it with our PAW files that hold 4f electrons in the core."], "structure": {"origin_choice": 2, "cell": {"a": 10.069, "c": 9.069}, "sites": [["Sm", "2c", 0.25, 0.25, 0.1701], ["Sm", "8g", 0.0238, 0.1679, 0.5013], ["Sm", "8g", 0.0454, 0.6464, 0.1572], ["Sb", "2c", 0.25, 0.25, 0.8168], ["Sb", "8g", 0.0537, 0.6536, 0.8007], ["O", "2c", 0.25, 0.25, 0.4339], ["O", "8g", 0.0248, 0.6295, 0.4116]], "relaxed_in": "r²SCAN", "starting_structure": "a measured one from the Crystallography Open Database"}, "values": {"mean_charges_e": {"Sm": 1.79, "Sb": -1.78, "O": -1.43}, "charges_of_unlike_sites_e": {"Sm1": 1.65, "Sm2": 1.95, "Sm3": 1.66}, "mean_basin_volumes_Å3": {"Sm": 19.1, "Sb": 43.6, "O": 14.0}}, "ground_state": {"method": "r²SCAN", "program": "our DFT code", "energy_above_hull_meV_per_atom": 0, "magnetic_order_without_4f_moments": "none"}, "run_times": {"this_property": ["Our DFT code, r²SCAN single point with Bader charges (38 atoms, 96 k-points): 52 s on 16 vCPUs (AMD EPYC)."]}}